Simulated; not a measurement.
{"formula": "NbV3Ru4", "space_group": "P4/mmm", "property": "Mössbauer parameters", "of": {"nucleus": "99Ru"}, "method": {"name": "r²SCAN", "program": "dft", "known_error": "In our tests its isomer shifts missed 11 measured ones by 0.06 mm/s on average, of a range of 1.9."}, "notes": ["The parameters are for atoms at rest. Velocities are for the γ ray of 89.4 keV. The coupling is eQVzz, for the excited level's tabulated quadrupole moment Q of +231 mb (Stone, IAEA, INDC(NDS)-0833, 2021). A site's number counts its element's sites in the structure's order.", "The hyperfine field rests on the calculated magnetic order, leaves out its orbital and dipolar parts, which can be as large, and isn't given as a value. In our tests on two oxides, with parallel spins, it was 0.9 and 2.9 times the measured one.", "The isomer shift is against Ru metal, from the density at the nucleus by a straight line that is fitted to the measured shifts of 11 sites. Four of those are complex ions, which we calculated in salts of our own choice. We haven't compared this nucleus's calculated couplings with measured ones.", "The gradients are those of the magnetic state, whose order, uneven filling of the orbitals or slight distortion can give a site a gradient or an asymmetry that the structure's symmetry forbids.", "The remaining notes are on the crystal's structure and ground state.", "r²SCAN can give a metal moments that are too large, or that the real one lacks, and can choose the wrong order."], "caution": "The crystal's structure or ground state is in some doubt; see the notes after the results.", "structure": {"cell": {"a": 2.946, "c": 12.925}, "sites": [["Nb", "1a", 0, 0, 0], ["V", "1b", 0, 0, 0.5], ["V", "2g", 0, 0, 0.2595], ["Ru", "2h", 0.5, 0.5, 0.1554], ["Ru", "2h", 0.5, 0.5, 0.3829]], "relaxed_in": "r²SCAN", "starting_structure": "a guess, made by putting other elements into another crystal's structure, and relaxing or resizing it with learned potentials"}, "values": {"sites": {"Ru1": {"isomer_shift_mm_per_s": 0.08, "quadrupole_coupling_mm_per_s": -0.39, "Vzz_1e21_V_per_m2": -5.0, "asymmetry": 0, "Vzz_axis": "along c", "contact_hyperfine_field_T": null}, "Ru2": {"isomer_shift_mm_per_s": 0.09, "quadrupole_coupling_mm_per_s": 0.11, "Vzz_1e21_V_per_m2": 1.47, "asymmetry": 0, "Vzz_axis": "along c", "contact_hyperfine_field_T": null}}, "mean_isomer_shift_mm_per_s": 0.09}, "ground_state": {"method": "r²SCAN", "program": "dft", "energy_above_hull_meV_per_atom": 21, "magnetic_order": "antiferromagnetic", "kind_of_order_is_decided_in_this_method": false}, "notes_on_the_results": {"notes": ["At Ru1 the calculation gives a contact hyperfine field of size 0.1 T.", "At Ru2 the calculation gives a contact hyperfine field of size 3.1 T.", "By Löwdin's projections, Ru1's d orbitals hold 7.30 electrons, and dxy + dx²−y² − (dxz + dyz)/2 − dz² is −0.08, with z along the axis of Vzz; Ru2's d orbitals hold 7.34 electrons, and dxy + dx²−y² − (dxz + dyz)/2 − dz² is +0.03, with z along the axis of Vzz. These counts move charge from anions to cations, so they compare only between sites with like neighbours, and to about 0.03 electron. A positive imbalance makes Vzz more positive, but uneven p orbitals, which aren't counted, often outweigh it.", "The remaining notes are on the crystal's structure and ground state.", "The magnetic order is undecided, since the lowest states are too close to rank with confidence."]}, "run_times": {"this_property": ["r²SCAN single point with electric field gradients, 2 runs (16 atoms, spin-polarised): 39 s (392 k-points) and 49 s (900 k-points) on 16 vCPUs (AMD EPYC).", "r²SCAN single point (16 atoms, 392 k-points, spin-polarised): 47 s on 16 vCPUs (AMD EPYC).", "Together these used 36 vCPU-minutes."]}}